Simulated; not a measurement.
{"formula": "Y2Cd3Pb3", "space_group": "Pmmm", "property": "relaxed structure and formation energy", "method": {"name": "r²SCAN", "program": "dft", "known_error": "On alloys and other crystals with few anions or none in our tests, it missed measured formation enthalpies by 0.05 eV per atom and volumes by 1.5% on average. Its competing phases and elements may have used any of our builds. Put on one zero, their energies agreed within 0.13 meV per atom in nine of ten, but about one magnetic run in fifty ended in another state."}, "notes": ["A learned potential took the relaxation's first steps, and DFT finished it. No distortion of lower symmetry was looked for, except any that an order of spins or orbitals brings, so the crystal may be unstable against one.", "The values with spin–orbit coupling rest on a further run, with no atom moved. All the others leave it out.", "The hull is built from a list of measured and predicted phases of these elements, in the same method. Most of those were relaxed by a learned potential and then loosely by DFT, which in a few left the potential's cell as it was.", "In our tests the cohesive energies of 22 transition metals missed by 0.4 eV per atom on average, and a compound carries its elements' errors in proportion.", "Without spin–orbit coupling, which lowers free atoms of Tl, Pb, Bi and Po, the cohesive energy is too high.", "The states at the Fermi level are averaged over about 0.1 eV.", "A label such as Cd1 counts that element's sites, in the structure's order.", "The formation energy is relative to hcp Y (ferromagnetic in r²SCAN, unlike the real metal; the moments lower that metal by about 40 meV per Y atom), hcp Cd and fcc Pb.", "Our list of phases has no other structure of this formula, so none was compared."], "structure": {"cell": {"a": 4.604, "b": 4.948, "c": 9.02}, "sites": [["Y", "2q", 0, 0, 0.2507], ["Cd", "1e", 0, 0.5, 0], ["Cd", "2t", 0.5, 0.5, 0.2364], ["Pb", "1b", 0.5, 0, 0], ["Pb", "1d", 0.5, 0, 0.5], ["Pb", "1g", 0, 0.5, 0.5]], "relaxed_in": "r²SCAN", "before_relaxation": {"source": "a calculated one from the Alexandria database", "space_group": "Pmmm", "cell": {"a": 4.679, "b": 4.898, "c": 9.13}, "sites": [["Y", "2q", 0, 0, 0.2505], ["Cd", "1e", 0, 0.5, 0], ["Cd", "2t", 0.5, 0.5, 0.2365], ["Pb", "1b", 0.5, 0, 0], ["Pb", "1d", 0.5, 0, 0.5], ["Pb", "1g", 0, 0.5, 0.5]]}}, "values": {"formation_energy_eV_per_atom": -0.391, "energy_above_hull_meV_per_atom": 8, "cohesive_energy_eV_per_atom": 2.88, "band_gap_eV": 0.0, "states_at_fermi_level_per_eV_per_atom": 0.43, "unenhanced_sommerfeld_coefficient_mJ_per_K2_per_mol_of_atoms": 1.01, "density_g_per_cm3": 9.19, "volume_Å3_per_atom": 25.68, "magnetic_order": "none", "formation_energy_with_spin_orbit_eV_per_atom": -0.398, "band_gap_with_spin_orbit_eV": 0.0, "states_at_fermi_level_with_spin_orbit_per_eV_per_atom": 0.43, "dimensions_of_bonding": 3, "is_polar": false, "nearest_neighbours_Å": {"Cd–Cd": 3.14, "Y–Pb": 3.22, "Cd–Pb": 3.27}, "neighbours": {"Y": "6 Pb (2 at 3.22, 2 at 3.23 and 2 at 3.34 Å) and 6 Cd (2 at 3.35 and 4 at 3.38 Å) [cuboctahedron]", "Cd1": "4 Cd at 3.14 Å, 4 Y at 3.35 Å and 4 Pb at 3.38 Å [cuboctahedron]", "Cd2": "2 Cd at 3.14 Å, 6 Pb (2 at 3.27, 2 at 3.31 and 2 at 3.43 Å) and 4 Y at 3.38 Å [cuboctahedron]", "Pb1": "4 Y at 3.23 Å and 8 Cd (4 at 3.27 and 4 at 3.38 Å) [cuboctahedron]", "Pb2": "4 Y at 3.22 Å, 4 Pb at 3.38 Å and 4 Cd at 3.43 Å [cuboctahedron]", "Pb3": "4 Cd at 3.31 Å, 4 Y at 3.34 Å and 4 Pb at 3.38 Å [cuboctahedron]"}, "lowest_mixture_of_other_formulas": [{"formula": "YCd2Pb", "space_group": "P4/mmm", "share_of_atoms": 0.5, "formation_energy_eV_per_atom": -0.4, "structure_is_from": "Alexandria"}, {"formula": "YCdPb2", "space_group": "P4/nmm", "share_of_atoms": 0.5, "formation_energy_eV_per_atom": -0.396, "structure_is_by_analogy": true}], "energy_above_that_mixture_meV_per_atom": 8}, "notes_on_the_results": {"notes": ["The relaxed crystal is itself among the listed phases, one from Alexandria.", "No lower state came from starting with parallel or opposed spins."]}, "run_times": {"relaxation_and_ground_state": ["The learned potential PET-MAD, first guess at the structure, which DFT may not use (8 atoms): 15 s on 4 vCPUs (AMD EPYC).", "r²SCAN single point, 10 runs (8 atoms): from 11 s (168 k-points, light settings) to 33 s (180 k-points, spin-polarised, light settings) on 4 vCPUs (Intel Xeon), summing to 3.0 min.", "r²SCAN single point, 4 runs (16 atoms, spin-polarised, light settings): from 8 s (84 k-points) to 25 s (90 k-points) on 16 vCPUs (Intel Xeon), summing to 55 s.", "r²SCAN relaxation, 2 runs (8 atoms, 6 steps): 28 s (450 k-points) and 32 s (180 k-points) on 16 vCPUs (Intel Xeon).", "r²SCAN single point with band energies (8 atoms, 216 k-points, bands at 203 k-points): 16 s on 16 vCPUs (Intel Xeon).", "r²SCAN single point with density of states (8 atoms, 108 k-points, 864-point k-mesh for the density of states): 10 s on 16 vCPUs (Intel Xeon).", "r²SCAN+SOC single point with density of states (8 atoms, 108 k-points, 864-point k-mesh for the density of states): 51 s on 16 vCPUs (Intel Xeon).", "Together these used 64 vCPU-minutes."]}}